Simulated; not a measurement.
{"formula": "Rb3GdF6", "space_group": "C2", "property": "Bader charges", "method": {"name": "r²SCAN, with Bader's analysis of the density", "program": "our DFT code", "known_error": "In our tests on over 100 crystals, our DFT code's and VASP's mean charges of an element differed by 0.01 e in the median, and by about 0.3 e at most, in perchlorates, where our DFT code's match a calculation with all the electrons."}, "notes": ["A Bader charge is not an oxidation state: in a salt it's usually smaller, and in an alloy it also counts how the atoms share the space.", "Our own script averages the atoms' charges, and gives any maximum of the density on a bond between two like atoms of a non-metal or metalloid to those atoms.", "The remaining notes are on the crystal's structure and ground state.", "The gap of a halide in r²SCAN is typically 25 to 35% too narrow, by our tests.", "r²SCAN can choose the wrong magnetic order, or give one to a crystal that really has none."], "caution": "The crystal's structure or ground state is in some doubt; see the notes after the results.", "structure": {"cell": {"a": 11.445, "b": 6.678, "c": 6.781, "beta": 124.28}, "sites": [["Rb", "2a", 0, 0, 0], ["Rb", "4c", 0.2465, 0.9857, 0.7262], ["Gd", "2b", 0, 0.5034, 0.5], ["F", "4c", 0.0681, 0.2651, 0.3577], ["F", "4c", 0.0712, 0.7259, 0.3454], ["F", "4c", 0.2149, 0.5374, 0.8331]], "relaxed_in": "r²SCAN", "starting_structure": "a calculated one from the Alexandria database"}, "values": {"mean_charges_e": {"Rb": 0.91, "Gd": 2.3, "F": -0.84}, "mean_basin_volumes_Å3": {"Rb": 27.7, "Gd": 14.8, "F": 19.0}}, "ground_state": {"method": "r²SCAN", "program": "our DFT code", "energy_above_hull_meV_per_atom": 30, "magnetic_order": "ferromagnetic", "kind_of_order_is_decided_in_this_method": false}, "notes_on_the_results": {"notes": ["The remaining notes are on the crystal's structure and ground state.", "Another structure of this formula, one built by analogy in space group P2_1/c, lies 8 meV per atom below the crystal.", "The magnetic order is undecided, since the lowest states are too close to rank with confidence.", "The gap depends on the order: in r²SCAN and on the same k-points, another state, with opposed spins and no net moment, has a gap that is 0.05 eV wider."]}, "run_times": {"this_property": ["Our DFT code, r²SCAN single point with Bader charges (10 atoms, 196 k-points, spin-polarised): 85 s on 16 vCPUs (Intel Xeon)."]}}